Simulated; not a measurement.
{"formula": "NdTe2", "space_group": "P4/nmm", "property": "relaxed structure and ground state", "method": {"name": "r²SCAN+D4", "program": "our DFT code", "in_general": "The crystal is relaxed with density functional theory in our DFT code, a plane-wave PAW code, using r²SCAN+D4, with spin. That is r²SCAN, a meta-GGA functional, with the D4 correction for dispersion forces. DFT starts from a learned potential's guess (PET-MAD or PET-OMat) where that lies near the starting structure, and from the starting structure too where the guess goes far. A few collinear magnetic orders are tried wherever a moment survives, and the relaxation keeps the starting symmetry unless such an order lowers it. All this is at 0 K, for perfectly ordered crystals, without zero-point energy, spin–orbit coupling or a Hubbard U. D4 adds an attraction between pairs of atoms, whose strength goes by their elements, their numbers of neighbours and their estimated charges, and a term for triples. For many elements the pairs' strength can change abruptly with the number of neighbours, which put steps of up to 40 meV per atom in the energies of their measured crystals as we scaled the cells. Such steps turned up with Be, Na, Mg, K, Ca, Cr, Mn, Fe, Co, Ni, Rb, Sr, Tc, Ru, Pd, In, Sn, Cs, Ba, Eu, Re, Os, Tl and Pb, though seldom with some of them. Smaller ones, of up to about 7 meV per atom, also turned up with some of the other elements, most often Mo and W.", "caveats": ["Holding 4f in the core leaves false steps in formation energy. Beyond La's own error against measurement, our sesquioxides in plain r²SCAN are bound too weakly by 0.4 eV for each Pr, 0.25 for Nd and 0.1 for Sm, and too strongly by up to 0.1 for Tb to Er and 0.2 for Tm.", "The steps are smaller in alloys. The energy above competing phases mostly cancels these steps. A frozen 4f shell overstates the lanthanides' contraction. In our r²SCAN tests against measured cells, insulators' volumes were typically 2% too large with Pr or Nd and 1 to 2% too small with Dy to Tm, against 0.5% too large with Y, La or Lu.", "Our PAW files hold the 4f electrons of Nd in the core, as those of a trivalent ion, so its 4f moments and levels are left out unless a method treats that shell by name."]}, "notes": ["Nd is calculated as trivalent, with its 4f electrons held in the core, so their moment and levels are left out. Its PAW file is pslibrary's, regenerated by Quantum ESPRESSO 7.5's atomic code with an added f projector that was set by agreement with VASP.", "Holding 4f in the core leaves false steps in formation energy. Beyond La's own error against measurement, our sesquioxides in plain r²SCAN are bound too weakly by 0.4 eV for each Pr, 0.25 for Nd and 0.1 for Sm, and too strongly by up to 0.1 for Tb to Er and 0.2 for Tm. Gd's and Lu's, with 4f in the valence, are 0.15 and 0.2 too weak on that scale. The steps are smaller in alloys. The energy above competing phases mostly cancels these steps. A frozen 4f shell overstates the lanthanides' contraction. In our r²SCAN tests against measured cells, insulators' volumes were typically 2% too large with Pr or Nd and 1 to 2% too small with Dy to Tm, against 0.5% too large with Y, La or Lu."], "structure": {"origin_choice": 2, "cell": {"a": 4.504, "c": 9.102}, "sites": [["Nd", "2c", 0.25, 0.25, 0.2712], ["Te", "2a", 0.75, 0.25, 0], ["Te", "2c", 0.25, 0.25, 0.6304]], "relaxed_in": "r²SCAN+D4", "starting_structure": "a calculated one from the Materials Project", "before_relaxation": {"space_group": "P4/nmm", "origin_choice": 2, "cell": {"a": 4.514, "c": 9.171}, "sites": [["Nd", "2c", 0.25, 0.25, 0.2721], ["Te", "2a", 0.75, 0.25, 0], ["Te", "2c", 0.25, 0.25, 0.6297]]}}, "values": {"volume_Å3_per_atom": 30.77, "density_g_per_cm3": 7.18, "formation_energy_eV_per_atom": -1.49, "band_gap_eV": 0.0, "magnetic_order_without_4f_moments": "none"}, "notes_on_the_results": {"notes": ["Relaxed NdTe₂: space group P4/nmm, 6 atoms in the primitive cell, 30.77 Å³ per atom, 7.18 g/cm³", "Neighbours: Nd has 9 Te (1 at 3.27, 4 at 3.31 and 4 at 3.34 Å). Te1 has 4 Te at 3.18 Å and 4 Nd at 3.34 Å. Te2 has 5 Nd (1 at 3.27 and 4 at 3.31 Å).", "Formation energy: −1.490 eV per atom, from double hcp Nd (space group P6_3/mmc) and trigonal Te (space group P3_121).", "Magnetism: no moments. No lower state came from starting with parallel spins. Nd's 4f moment is left out, since its 4f electrons are held in the core.", "Band gap (r²SCAN+D4): none, so it is a metal. The density of states at the Fermi level, averaged over about 0.1 eV, is 0.18 per eV per atom."]}, "run_times": {"this_calculation": ["The learned potential PET-OMat, first guess at the structure, which DFT may not use (6 atoms): 10 s on 4 vCPUs (AMD EPYC).", "Our DFT code, r²SCAN+D4 single point, 5 runs (6 atoms): from 6 s (192 k-points, light settings) to 10 s (486 k-points) on 4 vCPUs (AMD EPYC), summing to 39 s.", "Our DFT code, r²SCAN+D4 relaxation (6 atoms, 196 k-points, 5 steps): 10 s on 4 vCPUs (AMD EPYC).", "Our DFT code, r²SCAN+D4 relaxation (6 atoms, 486 k-points, 4 steps): 9 s on 16 vCPUs (Intel Xeon).", "Our DFT code, r²SCAN+D4 single point with band energies (6 atoms, 216 k-points, bands at 126 k-points): 11 s on 4 vCPUs (AMD EPYC).", "Together these used 7.1 vCPU-minutes."]}}